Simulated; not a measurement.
{"formula": "Ga2PoSe2", "space_group": "I4_1md", "property": "orbital make-up of the electronic states", "method": {"name": "r²SCAN+rVV10, with Löwdin's projections of the states", "program": "our DFT code", "known_error": "In our tests on 61 crystals, our DFT code and VASP agreed within 0.05 eV on a centre and 1 point on a share nine times in ten, but another choice of orbitals often changes a share by 10 to 60% of itself, and typically moves a centre by 0.1 eV, or by 0.3 for an early metal's d and 0.7 for a metal's p."}, "notes": ["Our DFT code projects the states on free atoms' orbitals, made orthogonal by Löwdin's method, and our own script averages over energy, so counts and shares are approximate.", "A shell's centre is the mean energy of the middle 80% of its filled states, over all its element's atoms, and its marks are the means around their 10% and 90% points. Its count includes its share of the bonds, so a formally empty shell has one too.", "Energies are from the valence-band top, and states are counted down to −17 eV. A shell may have gaps between its marks, so its centre is a mean and needn't be a level. Weight in a distant band can pull a mark far out, and the centre too.", "The shares of the highest filled and the lowest empty state are means over any states that are degenerate with them. Those within 0.3 eV can differ, since a flatter band nearby can outweigh that state.", "The rest of the states lies in shells that aren't named, such as most elements' outer s, or in no orbital, as between the atoms.", "These states are calculated without spin–orbit coupling, which would split Po 6p and Se 4p.", "The remaining notes are on the crystal's structure and ground state.", "Nearly all the compounds of Po from which the hull is built are copies of like elements' compounds, so a missing competing phase is likelier than usual.", "Without spin–orbit coupling, the gap in r²SCAN+rVV10 of a compound of Pb, Bi or Po can be far wider than the real one, as it is in PbTe and Bi₂Te₃.", "With spin–orbit coupling a gap in r²SCAN+rVV10 is usually too narrow, so it needn't be nearer the real one than the gap without."], "structure": {"cell": {"a": 7.372, "c": 10.564}, "sites": [["Ga", "8b", 0, 0.2228, 0], ["Po", "4a", 0, 0, 0.5886], ["Se", "8b", 0, 0.2519, 0.228]], "relaxed_in": "r²SCAN+rVV10", "starting_structure": "a guess, made by putting other elements into another crystal's structure, with its cell estimated from like compounds, by learned potentials and a fit to DFT's volumes"}, "values": {"filled_shells": {"Ga 4s": {"electrons_per_atom": 1.1, "centre_eV": -6.73, "lower_mark_eV": -13.3, "upper_mark_eV": -3.8}, "Ga 4p": {"electrons_per_atom": 1.8, "centre_eV": null, "lower_mark_eV": null, "upper_mark_eV": -1.5}, "Po 6p": {"electrons_per_atom": 4.2, "centre_eV": -1.53, "lower_mark_eV": -4.4, "upper_mark_eV": -0.2}, "Se 4p": {"electrons_per_atom": 4.4, "centre_eV": -2.94, "lower_mark_eV": -6.2, "upper_mark_eV": -1.2}}, "shares_within_0.3_eV_of_the_valence_band_top_percent": {"Po 6p": 73, "Se 4p": 21, "Ga 4p": 3, "Ga 4s": 1, "the rest": 2}, "shares_within_0.3_eV_of_the_conduction_band_bottom_percent": {"Ga 4s": 35, "Se 4p": 22, "Po 6p": 20, "Ga 4p": 14, "the rest": 10}, "shares_of_the_highest_filled_state_percent": {"Po 6p": 56, "Se 4p": 38, "Ga 4p": 4, "the rest": 2}, "shares_of_the_lowest_empty_state_percent": {"Ga 4s": 35, "Se 4p": 21, "Po 6p": 21, "Ga 4p": 14, "the rest": 10}}, "ground_state": {"method": "r²SCAN+rVV10", "program": "our DFT code", "energy_above_hull_meV_per_atom": 0, "magnetic_order": "none"}, "notes_on_the_results": {"notes": ["Part of Ga 4p lies far down, among the s bands, which pull its lower mark down to −13.2 eV, and can pull its centre too, which comes out at −5.24 eV, so neither is given as a value."]}, "run_times": {"this_property": ["Our DFT code, r²SCAN+rVV10 single point with density of states (10 atoms, 5×5×5 k-mesh, 11×11×11 k-mesh for the density of states): 80 s on 16 vCPUs (Intel Xeon)."]}}